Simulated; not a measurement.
{"formula": "Ba5LaS6", "space_group": "C2/m", "property": "surface energy and work function", "of": {"face": "(1 0 -1)", "termination": "S, with Ba5LaS4 at 0.16 Å beneath it as cut"}, "method": {"name": "r²SCAN+rVV10 on a slab", "program": "dft", "known_error": "In our r²SCAN tests, work functions were 0.2 eV too low on average and up to 0.7 (37 faces of 16 crystals), and five elements' mean surface energies within 21% of measurement; compounds' are untested."}, "notes": ["The surface stress is rough: in our test on one face of a metal, it went from 0.8 to 1.9 N/m with the mesh and the thickness.", "The cut breaks 8.5 Ba–S (3.14 to 3.30 Å) and 1.7 La–S (2.98 Å) bonds per nm², for the two new faces together.", "The slab is bare and stoichiometric. A learned potential (PET-OMat) chose its cut and starting positions, from which r²SCAN+rVV10 relaxed it. A reconstruction may have been missed, and no other thickness was tried."], "caution": "Some of these results are doubtful; see the notes after them.", "values": {"surface_energy_J_per_m2": 0.52, "work_function_eV": 1.73, "tensile_surface_stress_averaged_over_directions_N_per_m": 0.8, "outer_atoms_move_out_from_slab_middle_A": {"S": -0.1}}, "structure": {"cell": {"a": 7.705, "b": 13.321, "c": 7.686, "beta": 109.51}, "sites": [["Ba", "2a", 0, 0, 0], ["Ba", "4g", 0, 0.3302, 0], ["Ba", "4h", 0, 0.166, 0.5], ["La", "2d", 0, 0.5, 0.5], ["S", "4i", 0.2662, 0, 0.7405], ["S", "8j", 0.2368, 0.3425, 0.7382]], "relaxed_in": "r²SCAN+rVV10", "starting_structure": "a calculated one from the Alexandria database", "slab": {"atoms": 48, "thickness_A": 12.6, "surface_cell": {"a": 8.88, "b": 13.32, "gamma": 90.0}}}, "ground_state": {"method": "r²SCAN+rVV10", "program": "dft", "energy_above_hull_meV_per_atom": 18, "magnetic_order": "none"}, "notes_on_the_results": {"notes": ["Those differ slightly, which adds to the error of any difference between the runs, and can by itself fail a check.", "The remaining notes are on the crystal's structure and ground state.", "The ground state's Fermi level lies about 0.6 eV above a gap of about 2.4 eV, with 1 electron between them for every 12 atoms."]}, "run_times": {"this_property": ["The learned potential PET-OMat, first guess at the structure, which DFT may not use (12 atoms): 11 s on 4 vCPUs (AMD EPYC).", "The learned potential PET-OMat, screening and relaxations of candidate slabs, 3 runs (at most 112 atoms): from 27 s (1 face) to 3.7 min (17 faces) on 16 vCPUs (AMD EPYC), summing to 5.0 min.", "r²SCAN+rVV10 relaxation in a fixed cell, 3 runs (cell with vacuum, 5 steps): from 62 s (24 atoms, 25 k-points) to 2.2 min (48 atoms, 12 k-points) on 16 vCPUs (Intel Xeon), summing to 5.4 min.", "r²SCAN+rVV10 single point, 5 runs: from 43 s (12 atoms, 735 k-points) to 1.8 min (48 atoms, 30 k-points, cell with vacuum) on 16 vCPUs, summing to 5.4 min.", "r²SCAN+rVV10 single point (24 atoms, 64 k-points, cell with vacuum): 2.1 min on 16 vCPUs (Intel Xeon).", "Together these used 4.8 vCPU-hours.", "These runs were for 3 cuts of its faces together."]}}